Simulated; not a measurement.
{"formula": "Nb4GaC3", "space_group": "P6_3/mmc", "property": "surface energy and work function", "of": {"face": "(0 0 0 1)", "terminations": ["Ga, with Nb at 2.19 Å beneath it as cut", "Nb, with C at 1.17 Å beneath it as cut"]}, "method": {"name": "r²SCAN on a slab", "program": "dft", "known_error": "In our r²SCAN tests, work functions were 0.2 eV too low on average and up to 0.7 (37 faces of 16 crystals), and five elements' mean surface energies within 21% of measurement; compounds' are untested."}, "notes": ["The surface stress is rough: in our test on one face of a metal, it went from 0.8 to 1.9 N/m with the mesh and the thickness.", "The cut breaks 34.8 Nb–Ga (2.85 Å) bonds per nm², for the two new faces together.", "The slab's two sides differ, so its energy and stress are their means, and any pair of numbers is in the order of the terminations.", "The slab is bare and stoichiometric. A learned potential (PET-OMat) chose its cut and starting positions, from which r²SCAN relaxed it, with its middle held. A reconstruction may have been missed, and no other thickness was tried."], "values": {"mean_surface_energy_J_per_m2": 2.34, "work_function_eV": [4.34, 4.49], "mean_tensile_surface_stress_averaged_over_directions_N_per_m": 2.0, "outer_atoms_move_out_from_slab_middle_A": [{"Ga": 0.02}, {"Nb": -0.03}]}, "structure": {"cell": {"a": 3.153, "c": 23.933}, "sites": [["Nb", "4e", 0, 0, 0.1586], ["Nb", "4f", "1/3", "2/3", 0.0559], ["Ga", "2c", "1/3", "2/3", 0.25], ["C", "2a", 0, 0, 0], ["C", "4f", "1/3", "2/3", 0.6096]], "relaxed_in": "r²SCAN", "starting_structure": "a calculated one, made by putting other elements into a structure from the Materials Project or the Crystallography Open Database and relaxing it with the learned potential PET-OMat", "slab": {"atoms": 16, "thickness_A": 23.9, "surface_cell": {"a": 3.15, "b": 3.15, "gamma": 120.0}}}, "ground_state": {"method": "r²SCAN", "program": "dft", "energy_above_hull_meV_per_atom": 0, "magnetic_order": "none"}, "run_times": {"this_property": ["The learned potential PET-OMat, first guess at the structure, which DFT may not use (16 atoms): 11 s on 4 vCPUs (AMD EPYC).", "The learned potential PET-OMat, screening and relaxations of candidate slabs, 4 runs: from 35 s (at most 112 atoms, 1 face) to 4.1 min (at most 112 atoms, 12 faces) on 16 vCPUs (AMD EPYC), summing to 7.9 min.", "r²SCAN relaxation in a fixed cell, 2 runs (64 atoms, 24 k-points, cell with vacuum): 92 s (6 steps) and 3.4 min (7 steps) on 16 vCPUs (AMD EPYC).", "r²SCAN relaxation in a fixed cell (16 atoms, 144 k-points, cell with vacuum, 4 steps): 21 s on 4 vCPUs (AMD EPYC 9R45).", "r²SCAN single point, 5 runs: from 19 s (16 atoms, 972 k-points) to 4.3 min (64 atoms, 54 k-points, cell with vacuum) on 4 vCPUs, summing to 9.8 min.", "r²SCAN single point (64 atoms, 54 k-points, cell with vacuum): 3.6 min on 16 vCPUs (AMD EPYC).", "Together these used 5.1 vCPU-hours.", "These runs were for 3 cuts of its faces together."]}}